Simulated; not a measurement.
{"material": "amorphous H₃₁B₂₇C₂₃N₁₉ at 2.721 g/cm³", "nominal_atomic_percent": {"B": 27.0, "C": 23.0, "H": 31.0, "N": 19.0}, "how_its_cells_were_made": "Learned potentials (NEPs) cooled 6 melts of about 128 atoms (starting temperature 4000 K) at 140 to 560 K/ps, at the stated density. Of several coolings of each, the amorphous one of lowest energy was annealed by the learned potential PET-MAD. The amorphous ones were 6 from NEP89. VASP, in r²SCAN+rVV10 without spin, then relaxed each glass's atoms at 0 K. Springs hindered gas molecules from forming while it was hot, and where there is Si they also hinder any O from bonding to C or H. The density is an input. So fast a quench leaves far more dangling bonds than a real film has, and the composition may really crystallise or unmix.", "cell": "Number 2 of 6. One cell's values scatter about the glass's.", "atoms_in_the_cell": {"B": 34, "C": 29, "H": 40, "N": 24}, "structure": {"method": "A learned potential's quench, last relaxed in r²SCAN+rVV10 by our DFT code.", "cubic_cell_side_angstrom": 8.736, "positions_angstrom": {"B": [[6.28, 7.52, 2.25], [6.9, 1.48, 7.72], [2.61, 2.19, 6.07], [4.04, 3.92, 5.3], [1.65, 4.85, 5.02], [5.34, 5.94, 7.88], [6.33, 7.38, 5.03], [1.16, 6.52, 1.67], [0.35, 3.27, 6.76], [3.31, 5.48, 0.66], [1.74, 6.99, 5.57], [6.93, 5.49, 3.69], [3.14, 0.1, 6.87], [2.71, 0.49, 4.44], [7.08, 8.64, 5.94], [0.87, 8.47, 2.62], [5.53, 0.68, 3.78], [6.58, 1.49, 5.19], [6.3, 0.37, 0.3], [5.28, 6.14, 1.75], [7.32, 1.09, 2.18], [7.36, 4.72, 7.92], [6.18, 3.84, 5.86], [7.31, 0.21, 4.24], [4.67, 3.67, 1.8], [3.25, 5.51, 6.88], [4.06, 7.95, 5.26], [0.13, 2.36, 0.37], [4.88, 1.42, 5.43], [8.59, 6.55, 5.11], [2.83, 2.86, 3.7], [6.26, 2.21, 0.53], [1.2, 1.58, 7.85], [8.02, 3.56, 4.4]], "C": [[0.65, 6.91, 3.04], [5.01, 2.16, 1.61], [2.58, 8.0, 0.62], [4.95, 8.69, 8.51], [2.58, 7.85, 7.9], [4.44, 5.99, 3.16], [3.23, 5.16, 3.13], [0.57, 3.87, 0.3], [5.9, 1.71, 2.75], [4.71, 5.89, 6.42], [1.25, 0.0, 1.04], [6.04, 0.83, 6.56], [2.33, 3.15, 2.25], [8.31, 2.02, 7.43], [3.92, 8.73, 0.93], [0.42, 3.89, 5.31], [8.68, 6.47, 0.77], [5.78, 2.83, 7.98], [2.57, 2.14, 1.15], [4.5, 2.25, 7.47], [1.4, 1.41, 0.63], [4.61, 0.72, 7.29], [5.21, 4.87, 5.39], [3.83, 1.4, 1.28], [4.08, 2.6, 6.07], [8.34, 8.36, 6.8], [3.29, 4.28, 1.94], [5.43, 5.17, 3.94], [0.36, 0.86, 6.81]], "H": [[2.49, 1.07, 6.7], [0.02, 4.77, 2.97], [7.97, 5.71, 1.04], [7.0, 6.3, 2.67], [1.28, 3.44, 2.24], [0.51, 8.38, 0.35], [4.99, 7.67, 8.19], [0.09, 1.56, 3.57], [7.27, 0.37, 8.25], [6.63, 4.31, 2.17], [2.69, 0.73, 2.53], [1.61, 4.07, 0.37], [8.13, 7.38, 0.93], [6.08, 4.48, 0.69], [4.24, 6.95, 3.61], [2.29, 3.55, 7.59], [8.12, 8.07, 7.81], [3.71, 2.47, 8.15], [6.13, 2.63, 3.28], [4.04, 4.21, 8.13], [0.26, 6.38, 8.49], [0.81, 5.11, 7.4], [2.81, 2.86, 0.38], [7.7, 3.05, 1.9], [2.79, 7.89, 2.85], [2.35, 5.75, 3.05], [1.63, 7.47, 7.66], [7.29, 4.46, 0.3], [1.15, 1.99, 4.63], [5.29, 4.15, 3.55], [6.98, 6.55, 6.83], [4.47, 8.18, 1.72], [3.29, 7.04, 7.74], [0.58, 1.07, 5.78], [8.39, 4.67, 5.55], [0.13, 4.4, 1.12], [0.37, 6.55, 7.04], [7.16, 6.78, 8.46], [8.32, 6.79, 2.97], [3.96, 2.5, 3.6]], "N": [[2.65, 8.14, 5.51], [2.08, 5.72, 6.17], [3.15, 4.67, 8.04], [4.25, 0.46, 4.51], [7.86, 4.36, 3.22], [0.34, 7.23, 6.3], [6.23, 8.07, 3.66], [6.32, 3.84, 7.29], [5.0, 7.11, 5.72], [6.91, 8.58, 1.48], [2.92, 4.26, 4.35], [2.29, 0.01, 3.13], [1.76, 2.76, 7.09], [5.79, 4.6, 1.65], [8.42, 0.68, 3.25], [6.9, 2.91, 5.03], [7.62, 2.26, 1.25], [2.5, 6.63, 1.17], [6.81, 6.17, 7.75], [4.68, 6.04, 0.37], [2.15, 1.87, 4.68], [7.31, 6.28, 4.85], [0.12, 4.42, 7.75], [1.06, 6.36, 4.32]]}}, "density": {"method": "It's an input.", "g_per_cm3": 2.72}, "pressure": {"method": "The static pressure at that density, in r²SCAN+rVV10 by our DFT code.", "known_error": "It was within 1.5 GPa of VASP's in 19 films. It depends on the quench, and isn't a prediction of a deposited film's stress.", "caution": "Some of these results are doubtful; see the notes after them.", "gpa": 35.6, "notes_on_the_results": {"caution": ["At this density the quenched network is strongly compressed, so the values below aren't those of a film that is free of stress."]}}, "thermal_conductivity": {"method": "Calculated by the harmonic theory of Allen and Feldman, in r²SCAN+rVV10 without spin, by our plane-wave PAW DFT code. That relaxed the cell's atoms again at its volume, to 0.003 eV/Å, and found its force constants by perturbation theory, at 500 eV and the k-point (¼, ¼, ¼). They were interpolated to 4×4×4 wavevectors. The long-ranged forces of the Born charges are left out in this cell, where the filled and empty levels at that k-point, which may be a defect's, lie within 0.5 eV, and the levels there are smeared by 0.05 eV. A mode's diffusivity sums its couplings to the others by the heat flux, and we gave that sum's delta function a Gaussian's standard deviation of 2.6 meV, which is four spacings of the lower half of the modes. The modes have Bose–Einstein statistics, and the structure is frozen at every temperature. Anharmonicity, the long free paths of sound waves, any electrons' heat and a film's interfaces are left out.", "known_error": "It failed its check, and can read far too low. For 17 films of silicon nitride, silicon and carbon at room temperature, it gave a median 0.7 of the measured value, and 0.4 to 1.0 for eight in ten. It told them apart no better than one constant does. Hydrogenated silicon came out at a third of the measured value, and a bulk diamond-like carbon at under a tenth. Three carbon films read 0.8 to 1.5 at room temperature, and 0.4 to 0.9 at 100 K.", "cautions": ["Some of these results are doubtful; see the notes after them."], "at_300_k_w_per_m_k": 1.71, "along_x_y_and_z_at_300_k_w_per_m_k": [1.8, 1.55, 1.78], "by_temperature_w_per_m_k": {"100 K": 0.448, "150 K": 0.816, "200 K": 1.16, "250 K": 1.46, "300 K": 1.71, "400 K": 2.08, "500 K": 2.32, "600 K": 2.49}, "notes_on_the_results": {"cautions": ["In this cell, halving or doubling the Gaussian changes the value at 300 K by 12%.", "In this cell, halving or doubling the Gaussian changes the value at 100 K by 36%."]}}, "run_times": ["r²SCAN+rVV10 relaxation, perturbation theory and Allen–Feldman sums in our DFT code (127 atoms): 415 s on 16 vCPUs (AMD EPYC)."]}